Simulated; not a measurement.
{"formula": "Sc2Co2Sn", "space_group": "C2/c", "property": "band gap", "method": {"name": "HSE06, without phonons or spin–orbit coupling", "program": "dft", "known_error": "In our tests HSE06 closed several narrow gaps, of up to 0.3 eV, and an optical one of 0.75 eV. A zero can also be false where the real crystal has a lower symmetry."}, "notes": ["The remaining notes are on the crystal's structure and ground state.", "r²SCAN puts the magnetic metals Cr, Fe and Co too low in energy beside many of their compounds, so one that has been made can seem unstable, most of all where that element is among its competing phases.", "r²SCAN can give a metal moments that are too large, or that the real one lacks, and can choose the wrong order."], "structure": {"cell": {"a": 9.232, "b": 5.151, "c": 7.561, "beta": 105.77}, "sites": [["Sc", "8f", 0.1498, 0.1589, 0.1486], ["Co", "8f", 0.1467, 0.3491, 0.5024], ["Sn", "4e", 0, 0.6685, 0.25]], "relaxed_in": "r²SCAN", "starting_structure": "a calculated one from the Alexandria database"}, "values": {"band_gap_eV": 0.0}, "ground_state": {"method": "r²SCAN", "program": "dft", "energy_above_hull_meV_per_atom": 94, "band_gap_eV": 0.0, "band_gap_with_spin_orbit_eV": 0.0, "magnetic_order": "antiferromagnetic"}, "run_times": {"this_property": ["HSE06 single point with band energies (10 atoms, 98 k-points, bands at 13 k-points, spin-polarised): 2.2 min on 16 vCPUs (AMD EPYC).", "HSE06 single point (10 atoms, 98 k-points, spin-polarised): 2.5 min on 16 vCPUs (Intel Xeon).", "Together these used 75 vCPU-minutes."]}}